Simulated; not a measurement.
{"material": "amorphous Si₆₇Zr₁₇Al₉Ca₇ oxynitride with 28% N", "nominal_atomic_percent": {"Al": 3.39, "Ca": 2.64, "N": 17.45, "O": 44.87, "Si": 25.25, "Zr": 6.41}, "how_its_cells_were_made": "The learned potential PET-MAD-S 1.6 cooled 6 melts of about 100 atoms (starting temperature 4000 to 4200 K) at 87 to 92 K/ps, with its pressure corrected to DFT's, to 45% of their starting temperature, and then to 300 K in a few ps. VASP, in r²SCAN+rVV10 without spin, then relaxed each glass's atoms and volume at 0 K. Springs kept the hot anions from pairing. So fast a quench leaves more disorder than a real glass has, and the composition may really crystallise or unmix.", "cell": "Number 1 of 6. One cell's values scatter about the glass's.", "atoms_in_the_cell": {"Al": 3, "Ca": 3, "N": 17, "O": 44, "Si": 25, "Zr": 6}, "structure": {"method": "A learned potential's quench, last relaxed in r²SCAN+rVV10 by our DFT code.", "cubic_cell_side_angstrom": 10.792, "positions_angstrom": {"Al": [[3.54, 2.22, 8.66], [0.16, 6.8, 1.11], [3.38, 7.19, 1.64]], "Ca": [[0.71, 0.58, 7.98], [9.76, 5.68, 8.63], [4.07, 8.82, 4.26]], "N": [[0.9, 9.73, 9.66], [10.34, 4.33, 6.71], [0.41, 1.65, 5.39], [7.7, 9.88, 6.98], [4.59, 8.67, 1.9], [7.07, 8.15, 0.41], [9.41, 7.42, 2.07], [2.79, 10.74, 5.06], [6.78, 2.8, 0.54], [8.98, 4.5, 10.45], [5.0, 10.75, 6.49], [0.52, 6.96, 6.73], [4.82, 6.16, 1.05], [3.87, 4.21, 9.13], [2.69, 9.03, 7.39], [6.66, 3.81, 3.4], [7.15, 0.43, 9.5]], "O": [[6.81, 7.13, 2.85], [6.85, 4.51, 5.99], [4.14, 4.79, 4.34], [1.91, 7.45, 0.73], [6.42, 10.14, 4.37], [0.16, 5.11, 1.49], [8.59, 5.52, 4.09], [9.35, 8.78, 8.58], [5.74, 8.34, 8.58], [9.63, 1.81, 7.34], [5.79, 0.21, 0.96], [8.86, 3.05, 4.97], [4.7, 2.23, 4.64], [2.91, 0.83, 7.71], [4.45, 3.07, 2.26], [1.84, 2.22, 9.28], [8.64, 7.99, 4.67], [7.26, 1.34, 2.78], [10.51, 7.24, 10.23], [10.51, 9.91, 6.15], [4.78, 1.92, 9.95], [7.74, 7.04, 7.44], [8.09, 9.74, 2.4], [5.17, 6.1, 7.39], [2.93, 6.88, 3.28], [1.46, 5.17, 4.73], [5.78, 8.23, 5.94], [2.14, 2.13, 3.27], [8.83, 0.29, 4.55], [2.64, 3.12, 0.77], [3.12, 6.94, 5.74], [4.63, 2.64, 7.21], [0.56, 10.72, 3.64], [6.34, 4.89, 9.78], [2.13, 4.72, 7.12], [7.39, 3.08, 8.59], [3.86, 9.85, 10.39], [3.4, 0.54, 1.71], [1.33, 4.73, 9.74], [8.97, 3.3, 2.11], [9.28, 9.47, 0.15], [6.79, 1.79, 6.11], [2.56, 6.76, 8.51], [0.08, 2.77, 0.4]], "Si": [[1.68, 0.97, 4.35], [9.91, 4.0, 0.96], [10.08, 2.82, 6.05], [5.02, 3.55, 3.76], [3.1, 2.1, 2.0], [7.56, 3.79, 10.08], [1.41, 3.22, 10.44], [7.44, 2.82, 2.2], [3.28, 10.46, 6.65], [7.78, 4.25, 4.7], [8.47, 8.63, 1.3], [2.53, 5.1, 8.64], [2.9, 5.85, 4.51], [2.15, 7.51, 6.96], [4.41, 10.17, 1.07], [8.39, 6.98, 3.4], [10.37, 0.17, 4.92], [0.79, 5.28, 6.25], [6.15, 1.27, 10.57], [7.65, 10.77, 3.5], [10.34, 8.82, 9.87], [5.2, 1.61, 6.05], [6.33, 9.79, 6.0], [6.13, 7.37, 7.33], [5.91, 7.49, 1.48]], "Zr": [[4.8, 4.28, 0.22], [5.81, 4.3, 7.73], [7.38, 9.17, 9.32], [9.29, 8.33, 6.48], [7.82, 1.13, 7.64], [2.52, 8.68, 9.62]]}}, "density": {"method": "The volume that VASP's r²SCAN+rVV10 gave after the learned potential's quench.", "known_error": "It was 4% from the measured density (root mean square) in 45 oxide glasses and dense films.", "g_per_cm3": 3.16}, "thermal_conductivity": {"method": "Calculated by the harmonic theory of Allen and Feldman, in r²SCAN+rVV10 without spin, by our plane-wave PAW DFT code. That relaxed the cell's atoms again at its volume, to 0.003 eV/Å, and found its force constants by perturbation theory, at 500 eV and Γ. They were interpolated to 4×4×4 wavevectors, with the long-ranged forces of the Born charges. A mode's diffusivity sums its couplings to the others by the heat flux, and we gave that sum's delta function a Gaussian's standard deviation of 1.5 meV, which is four spacings of the lower half of the modes. The modes have Bose–Einstein statistics, and the structure is frozen at every temperature. Anharmonicity, the long free paths of sound waves, any electrons' heat and a film's interfaces are left out.", "known_error": "It usually reads low, and it failed its check on films. For about 55 bulk oxide glasses at room temperature, it gave a median 0.8 of the measured value, and 0.65 to 1.1 for eight in ten. About a quarter of those were measured as diffusivities, which we multiplied by our own heat capacities. For 19 oxide and nitride films the median was 0.8 too, but that range was 0.5 to 1.6, and it predicted the changes between one laboratory's films no better than assuming none. In–Zn and In–Ga–Zn oxides read 0.45 to 0.75, and no oxide of Hf or Zr could be checked. Other temperatures are nearly unchecked, and the cold values can be much lower still, as Si₃N₄'s was at 100 K.", "at_300_k_w_per_m_k": 0.905, "along_x_y_and_z_at_300_k_w_per_m_k": [0.863, 0.909, 0.945], "by_temperature_w_per_m_k": {"100 K": 0.421, "150 K": 0.606, "200 K": 0.737, "250 K": 0.833, "300 K": 0.905, "400 K": 1.0, "500 K": 1.06, "600 K": 1.1}}, "dielectric_response": {"method": "Perturbation theory in r²SCAN+rVV10 by our DFT code, on a shifted 2×2×2 mesh, with the ions' part from the harmonic modes at Γ. One soft mode can dominate that part in a cell.", "known_error": "These weren't themselves checked against measurements. In 356 oxide cells both constants were a median 2% above those of a method in VASP, whose static constant erred by about 25% against measured oxides. That one was 1.6 to 1.8 times too high for five of nine films with much La or Zr, and only 0.4 to 0.6 of the four highest measured constants, those of Nb₂O₅, SrTa₂O₆, LaLuO₃ and a bismuth borate.", "electronic_dielectric_constant": 3.21, "static_dielectric_constant": 8.8, "mean_born_charges_e": {"Al": 2.76, "Ca": 2.41, "N": -2.32, "O": -1.93, "Si": 3.32, "Zr": 4.33}}, "run_times": ["r²SCAN+rVV10 relaxation, perturbation theory with a field and Allen–Feldman sums in our DFT code (98 atoms): 410 s on 16 vCPUs (AMD EPYC)."]}